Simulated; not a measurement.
{"formula": "YZr2Ti2", "space_group": "P4/mbm", "property": "magnetic ground state among collinear orders", "method": {"name": "r²SCAN", "program": "dft", "known_error": "On metals with no moment on V to Ni or in an f shell in our tests, it told rightly whether a magnet has a net moment or is an antiferromagnet in 4 of 7, gave moments to 7 of 18 that have no magnetic order, and made weak magnets' moments several times too large. Its competing phases and elements may have used any of our builds. Put on one zero, their energies agreed within 0.13 meV per atom in nine of ten, but about one magnetic run in fifty ended in another state."}, "notes": ["The moments are spins alone, and a site's is that within a sphere whose radius is about 0.4 of its atom's shortest bond."], "caution": "Some of these results are doubtful; see the notes after them.", "structure": {"cell": {"a": 8.207, "c": 3.393}, "sites": [["Y", "2a", 0, 0, 0], ["Zr", "4h", 0.168, 0.668, 0.5], ["Ti", "4g", 0.3784, 0.8784, 0]], "relaxed_in": "r²SCAN", "starting_structure": "a calculated one from the Alexandria database"}, "values": {"magnetic_order": "antiferromagnetic", "kind_of_order_is_decided_in_this_method": true, "net_moment_μB_per_formula_unit": 0.0, "site_moments_μB": {"Zr": [0.09, -0.09], "Ti": [0.46, -0.46]}, "list_of_orders": [{"order": "the ground state's order (spins opposed in none of the Ti–Ti pairs at 2.82 Å and all at 4.59 Å)", "energy_meV_per_magnetic_atom": -5.8}, {"order": "spins opposed in all of the Ti–Ti pairs at 2.82 Å and half at 4.59 Å", "energy_meV_per_magnetic_atom": -1.0}, {"order": "no moments", "energy_meV_per_magnetic_atom": 0}]}, "ground_state": {"method": "r²SCAN", "program": "dft", "energy_above_hull_meV_per_atom": 120}, "notes_on_the_results": {"notes": ["By their coarse meshes of k-points, the list's energies can be several meV off.", "Spins are parallel out to 4.41 Å, and opposed in all of the Ti–Ti pairs at 4.61 Å and in all at 5.73 Å. The spins form (100) layers 2.1 Å apart, two up and two down. DFT often gives a metal weak moments that the real one lacks, so this one's may not be real.", "This is the lowest state found from 11 collinear starts. The list's distances and energies, per Ti, are from rougher runs with fewer k-points, on the structure relaxed from parallel spins. With the two compared states relaxed and with the full k-points, this state lies 8.9 meV per Ti below the state without moments."]}}